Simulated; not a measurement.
{"formula": "Zr4FePt", "space_group": "P4/mcc", "property": "magnetic moments under pressure", "method": {"name": "r²SCAN, from cells of slightly less and more volume with the shape and atoms relaxed, at 0 K", "program": "dft", "known_error": "In our tests of r²SCAN on three strongly magnetic metals, the net moment's fall with pressure was within 12% of the measured one in two of them, but three times too small in YFe₂, and in 29 crystals whose d ln m/d ln V was 1 or more, another meta-GGA found no magnetic order in half, and typically differed by a factor of two in the rest."}, "notes": ["The values leave out spin–orbit coupling.", "The remaining notes are on the crystal's structure and ground state.", "r²SCAN puts the magnetic metals Cr, Fe and Co too low in energy beside many of their compounds, so one that has been made can seem unstable, most of all where that element is among its competing phases.", "r²SCAN can give a metal moments that are too large, or that the real one lacks, and can choose the wrong order."], "caution": "The crystal's structure or ground state is in some doubt; see the notes after the results.", "structure": {"cell": {"a": 6.579, "c": 5.475}, "sites": [["Zr", "8m", 0.1597, 0.3277, 0], ["Fe", "2a", 0, 0, 0.25], ["Pt", "2c", 0.5, 0.5, 0.25]], "relaxed_in": "r²SCAN", "starting_structure": "a calculated one from the Alexandria database"}, "values": {"log_moment_slope_with_log_volume": 2.47, "hydrostatic_bulk_modulus_GPa": 116}, "ground_state": {"method": "r²SCAN", "program": "dft", "energy_above_hull_meV_per_atom": 68, "magnetic_order": "ferromagnetic", "kind_of_order_is_decided_in_this_method": false}, "notes_on_the_results": {"notes": ["With 2% less and more volume (steps of 0.02 in ln V), and the shape and atoms relaxed, in the same magnetic order, the pressure changes by +2.41 and −2.24 GPa, which is a bulk modulus of 116 GPa. Each 1% of volume changes a by 0.31% and c by 0.39%.", "The integral of the spin density's size, which is 0.58 μB per atom, changes by −5.03% when squeezed and by +4.86% when stretched, so d ln m/d ln V is 2.47. The net moment changes by −0.086 and +0.052 μB per formula unit.", "The remaining notes are on the crystal's structure and ground state.", "The magnetic order is undecided, since the lowest states are too close to rank with confidence."]}, "run_times": {"this_property": ["r²SCAN relaxation in a fixed cell, 5 runs (12 atoms, 360 k-points, spin-polarised): from 26 s (2 steps) to 57 s (4 steps) on 16 vCPUs, summing to 3.0 min."]}}